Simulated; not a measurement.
{"material": "amorphous B₂Ge₂O₇ on 4H-SiC", "family": "amorphous insulators on GaN and silicon carbide", "design": {"channel": "4H-SiC", "host": "Ge", "guest": "B", "share": 0.5, "nitrogen": 0}, "what": "one cell of amorphous B₂Ge₂O₇", "formula": "B22Ge22O77", "method": "Quenched from the melt with the learned potential PET-MAD, which also gave the vibrations, and relaxed with its cell in r²SCAN (our DFT code). The gap with vibrations is from one snapshot, so its difference from the gap at rest is noisy. A gap is at Γ. It passes over one filled level for every 20 anions, and up to as many empty ones that are spread over fewer than ten atoms. The optical permittivity is from r²SCAN in VASP.", "check_against_measurements": {"summary": "Barriers for holes were compared with 18 photoemission values from three groups, mostly of simple oxides on GaN. A change of insulator within one group's values was 0.63 eV off, against 1.03 eV for predicting no change, but among the metal oxides alone it was hardly better than predicting no change. Barriers for electrons failed the same check (1.6 eV off, no better than no change), and oxynitrides, the interface's own dipole and the other properties are unchecked.", "properties": {"barrier for holes": {"bar": "missed, with an error in a change of 0.63 eV, where 0.5 was allowed and predicting no change gives 1.03", "least_change_taken_as_resolved": "0.65 eV"}}, "failed": {"barrier for electrons": "an error in a change of 1.63 eV, against a bar of 0.50 and 1.60 for predicting no change"}}, "known_limit": "Against 12 measured cases on GaN and SiC, ten of this method's conduction edges were within about 0.8 eV, as often high as low. MgO's was about 3 eV too low, and that of an oxide of Al and Ti 1.5 eV too high. So a change in the barrier for electrons between insulators was no better than predicting none.", "caveats": ["By our own rule, a cell is partly crystallised if its cations' strongest Bragg peak is over half a perfect crystal's. Glassy ones have 0.15 to 0.4 of it, and some lie between.", "The hybrid's gaps of these glasses can miss those of real films by about 2 eV either way. Silica's is 9.9 eV against a measured 8.9 (Afanas'ev and Stesmans, 2000), and MgO's barriers on GaN are 2.3 eV for holes and 0.1 for electrons, against a measured 1.2 and 2.8 (Supardan and colleagues, 2019)."], "quench_ps": 14.7, "partly_crystallised": false, "density_g_cm3": 2.881, "optical_permittivity_zz": 2.355, "gap_ev": {"r2scan": 4.742, "hse06": 6.01, "dielectric_dependent_pbe0": 8.694, "dielectric_dependent_pbe0_with_vibrations": 8.139}, "cations": {"B": {"anions_around": 2.955, "median_bond_angstrom": 1.367}, "Ge": {"anions_around": 4.0, "median_bond_angstrom": 1.745}}, "largest_force_left_ev_angstrom": 0.053, "structure_from_learned_potential": {"lattice_angstrom": [[12.071, 0.0, 0.0], [0.0, 12.071, 0.0], [0.0, 0.0, 12.071]], "sites_fractional": [["O", 0.7503, 0.8453, 0.3266], ["B", 0.9644, 0.0951, 0.3511], ["Ge", 0.2255, 0.2012, 0.635], ["B", 0.0267, 0.7744, 0.1731], ["Ge", 0.6711, 0.7857, 0.6317], ["O", 0.5487, 0.2204, 0.7058], ["O", 0.1904, 0.3414, 0.6431], ["O", 0.865, 0.8726, 0.4786], ["O", 0.2823, 0.735, 0.6811], ["Ge", 0.9037, 0.871, 0.6183], ["O", 0.0068, 0.2178, 0.7786], ["Ge", 0.3064, 0.8551, 0.9337], ["O", 0.9514, 0.39, 0.6303], ["O", 0.7058, 0.0783, 0.3436], ["Ge", 0.9042, 0.3154, 0.7438], ["B", 0.5381, 0.2187, 0.8191], ["O", 0.7886, 0.2142, 0.0609], ["B", 0.6648, 0.0824, 0.4486], ["O", 0.4373, 0.2008, 0.8671], ["Ge", 0.9771, 0.2872, 0.2102], ["O", 0.5874, 0.9151, 0.9744], ["O", 0.9777, 0.7494, 0.6484], ["O", 0.2712, 0.1559, 0.7629], ["O", 0.9867, 0.988, 0.6399], ["O", 0.978, 0.0606, 0.458], ["O", 0.1169, 0.8274, 0.1327], ["Ge", 0.6655, 0.2541, 0.6278], ["O", 0.3559, 0.8504, 0.4798], ["Ge", 0.1641, 0.4029, 0.3324], ["O", 0.6244, 0.9872, 0.4975], ["O", 0.9612, 0.5653, 0.26], ["O", 0.4745, 0.3034, 0.3082], ["Ge", 0.4544, 0.2535, 0.1737], ["O", 0.9821, 0.2185, 0.0821], ["O", 0.9545, 0.6435, 0.4376], ["O", 0.6543, 0.7547, 0.1457], ["O", 0.6313, 0.5988, 0.0374], ["O", 0.9555, 0.6451, 0.882], ["B", 0.6851, 0.4346, 0.4902], ["Ge", 0.2868, 0.7367, 0.5361], ["O", 0.7835, 0.7952, 0.9527], ["O", 0.3287, 0.8831, 0.0748], ["Ge", 0.7797, 0.9751, 0.27], ["B", 0.7729, 0.823, 0.4348], ["Ge", 0.2646, 0.135, 0.0707], ["O", 0.6193, 0.5074, 0.8686], ["B", 0.028, 0.0589, 0.559], ["B", 0.8905, 0.1898, 0.0215], ["Ge", 0.9513, 0.5061, 0.9263], ["O", 0.7896, 0.2392, 0.699], ["O", 0.2805, 0.3156, 0.323], ["O", 0.3717, 0.1356, 0.1679], ["O", 0.9834, 0.8847, 0.9001], ["B", 0.3373, 0.1475, 0.8525], ["O", 0.631, 0.233, 0.8818], ["O", 0.0739, 0.3773, 0.4411], ["Ge", 0.8514, 0.5028, 0.1912], ["B", 0.324, 0.533, 0.4219], ["O", 0.7046, 0.7552, 0.4942], ["O", 0.7804, 0.8611, 0.6947], ["O", 0.6453, 0.6562, 0.689], ["O", 0.0921, 0.378, 0.211], ["B", 0.2981, 0.358, 0.0329], ["B", 0.9744, 0.6547, 0.3263], ["O", 0.3972, 0.4461, 0.4169], ["B", 0.6381, 0.5021, 0.9806], ["B", 0.5243, 0.853, 0.9037], ["O", 0.1793, 0.8926, 0.8802], ["O", 0.4526, 0.0317, 0.5837], ["O", 0.0723, 0.0541, 0.86], ["O", 0.4327, 0.5767, 0.7628], ["O", 0.3953, 0.3608, 0.0923], ["O", 0.6612, 0.4076, 0.0367], ["Ge", 0.3065, 0.6416, 0.7901], ["O", 0.7215, 0.4738, 0.4047], ["Ge", 0.9243, 0.7659, 0.9574], ["B", 0.6755, 0.6445, 0.1308], ["O", 0.9151, 0.0266, 0.2745], ["O", 0.9027, 0.1371, 0.9227], ["O", 0.0149, 0.7519, 0.2836], ["O", 0.4266, 0.8983, 0.8653], ["O", 0.1105, 0.5573, 0.5958], ["B", 0.5415, 0.9629, 0.5724], ["O", 0.3007, 0.0838, 0.9401], ["B", 0.0791, 0.9432, 0.8829], ["B", 0.994, 0.134, 0.855], ["O", 0.5789, 0.2083, 0.1208], ["B", 0.3241, 0.9235, 0.3982], ["O", 0.1515, 0.7591, 0.4911], ["B", 0.3786, 0.0812, 0.5139], ["O", 0.1712, 0.046, 0.1361], ["O", 0.2256, 0.5333, 0.3623], ["O", 0.7369, 0.5878, 0.2068], ["O", 0.7504, 0.9658, 0.129], ["Ge", 0.2252, 0.9141, 0.171], ["O", 0.3542, 0.6184, 0.4883], ["O", 0.5584, 0.7485, 0.8774], ["Ge", 0.6954, 0.8559, 0.0513], ["O", 0.2785, 0.4448, 0.9628], ["O", 0.3082, 0.7106, 0.9171], ["O", 0.88, 0.5035, 0.0493], ["O", 0.6682, 0.1813, 0.5036], ["Ge", 0.083, 0.4163, 0.5794], ["O", 0.9459, 0.743, 0.1003], ["O", 0.5525, 0.8714, 0.6383], ["O", 0.2014, 0.5439, 0.8111], ["B", 0.3833, 0.3543, 0.3521], ["O", 0.3341, 0.1819, 0.5415], ["O", 0.2248, 0.2709, 0.0373], ["B", 0.1879, 0.48, 0.9037], ["O", 0.2737, 0.8865, 0.3037], ["O", 0.3447, 0.0335, 0.4158], ["O", 0.8721, 0.4121, 0.8467], ["Ge", 0.5627, 0.6248, 0.8035], ["O", 0.0016, 0.197, 0.3206], ["Ge", 0.662, 0.2646, 0.0191], ["Ge", 0.0454, 0.6763, 0.5438], ["O", 0.1181, 0.1223, 0.5812], ["O", 0.8554, 0.3635, 0.2312], ["O", 0.0841, 0.4498, 0.9378], ["O", 0.6484, 0.3928, 0.5839]]}, "structure_after_r2scan": {"lattice_angstrom": [[12.413, 0.339, -0.44], [0.339, 11.838, 0.186], [-0.44, 0.186, 12.059]], "sites_fractional": [["O", 0.7064, 0.8774, 0.3355], ["B", 0.9603, 0.0777, 0.3628], ["Ge", 0.2203, 0.1624, 0.638], ["B", 0.0256, 0.7914, 0.1663], ["Ge", 0.6645, 0.7893, 0.635], ["O", 0.553, 0.2151, 0.7133], ["O", 0.1796, 0.3031, 0.6596], ["O", 0.8483, 0.8561, 0.4735], ["O", 0.2739, 0.7369, 0.6822], ["Ge", 0.8973, 0.8373, 0.6128], ["O", 0.9991, 0.2308, 0.7804], ["Ge", 0.2949, 0.8499, 0.9365], ["O", 0.9506, 0.3718, 0.5986], ["O", 0.6932, 0.1125, 0.3524], ["Ge", 0.9022, 0.3344, 0.7264], ["B", 0.5441, 0.2094, 0.8266], ["O", 0.8005, 0.2103, 0.0677], ["B", 0.6645, 0.1162, 0.4593], ["O", 0.4534, 0.1745, 0.8729], ["Ge", 0.9984, 0.2604, 0.2161], ["O", 0.5612, 0.9084, 0.9925], ["O", 0.9628, 0.7022, 0.6273], ["O", 0.3096, 0.1144, 0.7475], ["O", 0.9861, 0.9431, 0.6454], ["O", 0.9738, 0.0409, 0.4713], ["O", 0.0933, 0.8686, 0.1295], ["Ge", 0.652, 0.2759, 0.6383], ["O", 0.3278, 0.8553, 0.4929], ["Ge", 0.1813, 0.3809, 0.3346], ["O", 0.6443, 0.0191, 0.5197], ["O", 0.9993, 0.5601, 0.2198], ["O", 0.4927, 0.3106, 0.3094], ["Ge", 0.476, 0.2574, 0.1758], ["O", 0.9907, 0.1995, 0.0859], ["O", 0.9739, 0.612, 0.4038], ["O", 0.6975, 0.7568, 0.1539], ["O", 0.6672, 0.6115, 0.0323], ["O", 0.9252, 0.6686, 0.8839], ["B", 0.6249, 0.4756, 0.5154], ["Ge", 0.2696, 0.7335, 0.5379], ["O", 0.7737, 0.8483, 0.9522], ["O", 0.3133, 0.8675, 0.0798], ["Ge", 0.7526, 0.001, 0.2793], ["B", 0.7451, 0.8323, 0.436], ["Ge", 0.2897, 0.1397, 0.0708], ["O", 0.6231, 0.5116, 0.8731], ["B", 0.0262, 0.0219, 0.574], ["B", 0.8959, 0.186, 0.0238], ["Ge", 0.9518, 0.5244, 0.9147], ["O", 0.7798, 0.2707, 0.7067], ["O", 0.306, 0.3071, 0.3214], ["O", 0.4054, 0.1348, 0.1619], ["O", 0.9727, 0.9004, 0.8898], ["B", 0.3565, 0.1246, 0.8514], ["O", 0.6314, 0.2385, 0.8924], ["O", 0.1003, 0.3408, 0.4388], ["Ge", 0.8855, 0.4898, 0.1732], ["B", 0.3205, 0.5283, 0.4238], ["O", 0.6803, 0.7678, 0.4952], ["O", 0.7876, 0.8346, 0.697], ["O", 0.6251, 0.66, 0.6851], ["O", 0.1109, 0.3439, 0.2133], ["B", 0.3106, 0.3675, 0.0328], ["B", 0.0015, 0.6404, 0.299], ["O", 0.4041, 0.448, 0.4167], ["B", 0.6556, 0.5098, 0.9838], ["B", 0.5085, 0.8502, 0.9107], ["O", 0.1639, 0.8831, 0.8826], ["O", 0.4606, 0.0544, 0.5543], ["O", 0.0703, 0.0627, 0.8659], ["O", 0.4296, 0.5749, 0.769], ["O", 0.4109, 0.3669, 0.0888], ["O", 0.674, 0.4129, 0.0465], ["Ge", 0.3038, 0.6393, 0.7927], ["O", 0.6457, 0.5297, 0.4333], ["Ge", 0.907, 0.7947, 0.9542], ["B", 0.7131, 0.6456, 0.1312], ["O", 0.8892, 0.0302, 0.2878], ["O", 0.9008, 0.1487, 0.9187], ["O", 0.0353, 0.7455, 0.272], ["O", 0.4072, 0.8928, 0.8699], ["O", 0.1166, 0.5277, 0.5852], ["B", 0.5541, 0.9891, 0.5709], ["O", 0.3054, 0.0825, 0.9404], ["B", 0.0699, 0.948, 0.882], ["B", 0.9893, 0.1455, 0.857], ["O", 0.6013, 0.216, 0.1341], ["B", 0.3118, 0.9155, 0.3936], ["O", 0.1336, 0.7484, 0.4923], ["B", 0.3676, 0.0763, 0.4906], ["O", 0.1973, 0.0645, 0.1407], ["O", 0.2211, 0.5192, 0.3653], ["O", 0.7756, 0.576, 0.2051], ["O", 0.7197, 0.9908, 0.137], ["Ge", 0.2188, 0.9189, 0.1689], ["O", 0.3413, 0.6155, 0.4913], ["O", 0.5568, 0.7547, 0.8722], ["Ge", 0.6885, 0.8721, 0.0599], ["O", 0.2787, 0.4612, 0.9682], ["O", 0.3094, 0.7033, 0.9209], ["O", 0.8878, 0.4765, 0.0293], ["O", 0.66, 0.2191, 0.5076], ["Ge", 0.0857, 0.3867, 0.5726], ["O", 0.9424, 0.7612, 0.0951], ["O", 0.5605, 0.8959, 0.6414], ["O", 0.1968, 0.5507, 0.8048], ["B", 0.4008, 0.356, 0.3507], ["O", 0.2924, 0.1566, 0.5198], ["O", 0.2444, 0.279, 0.0346], ["B", 0.1862, 0.4964, 0.905], ["O", 0.2623, 0.869, 0.3024], ["O", 0.3458, 0.0226, 0.3918], ["O", 0.8893, 0.4547, 0.8042], ["Ge", 0.5556, 0.6288, 0.8016], ["O", 0.0219, 0.1611, 0.3259], ["Ge", 0.6726, 0.268, 0.0286], ["Ge", 0.0432, 0.648, 0.527], ["O", 0.1139, 0.0755, 0.6142], ["O", 0.888, 0.3551, 0.2359], ["O", 0.0874, 0.4795, 0.9427], ["O", 0.606, 0.4177, 0.6067]]}, "run_times": ["r²SCAN and HSE06 on the channel's crystal in our DFT code (8 atoms): 8 s on 16 vCPUs (Intel Xeon).", "melt, quench and vibrations of the glass with PET-MAD, 6 runs (121 atoms): 1,031 to 1,606 s each on 4 vCPUs (Intel Xeon).", "r²SCAN relaxation of the glass in our DFT code, 6 runs (121 atoms): 335 to 755 s each on 16 vCPUs (AMD EPYC, Intel Xeon).", "levels of the glass in our DFT code, once with HSE06 and twice with dielectric-dependent PBE0, 6 runs (121 atoms): 396 to 539 s each on 16 vCPUs (AMD EPYC, Intel Xeon).", "melt and quench of the insulator on the channel with PET-MAD, 10 runs (290 atoms): 1,185 to 2,046 s each on 16 vCPUs (AMD EPYC).", "r²SCAN relaxation of the stack in our DFT code, 10 runs (386 atoms): 217 to 989 s each on 16 vCPUs (AMD EPYC, Intel Xeon)."]}